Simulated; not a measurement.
{"series": "CH3C(CH)N* → CH2C(CH)N* + H*, on the clean faces of conductors", "what_changes": "the face", "about": "These values are gathered from the members' own records, and the series may have further members that aren't given here. A pair of members is compared in the methods that have both. The methods disagree on it if two put it in opposite orders, each by more than any stated margin, and it's otherwise too close to tell if one is within that margin. Signs are counted likewise. A percentage is null where the mean size is within the margin. Agreement between methods doesn't show that they're right.", "quantities": [{"quantity": "the reaction's energy, in eV", "methods_and_checks": ["Plane-wave PAW DFT. rev-vdW-DF2 made the structures and vibrations, from starts that learned potentials proposed, and r²SCAN+rVV10, optB88-vdW and RPBE are single points on those structures. optB88-vdW is close kin to rev-vdW-DF2, so their agreement shows little, and RPBE has no dispersion, so it binds large fragments too weakly. A star marks what is adsorbed. Each fragment is alone in its cell on a clean face, where a film that grows is crowded and rough. Energies are electronic, with no zero-point energy unless they say so. Against 9 binding energies of H, O and small molecules on Ru, Rh and Ir, derived from measurements, the mean absolute error was 0.33 eV (29% of the mean size) in rev-vdW-DF2, 0.49 (43%) in r²SCAN+rVV10, 0.33 (29%) in optB88-vdW and 0.29 (25%) in RPBE. In rev-vdW-DF2, all of them were too strong. RPBE's error is mostly that of NH₃ and two alkanes, which it binds too weakly or not at all. In rev-vdW-DF2, 7 differences between them of over 0.2 eV (0.61 on average) were 25% off, and 100% had the right sign. So rev-vdW-DF2 missed our pass mark (0.2 eV and 25%, with differences under 50% off and 85% right in sign). Trends between faces are barely tested. No measured case had a halogen, a precursor or a large ligand, or was on Mo or a compound."], "members": [{"member": "CoSi₂(110)", "rev-vdW-DF2": 0.02, "r²SCAN+rVV10": -0.2, "optB88-vdW": 0.13, "RPBE": 0.29}, {"member": "CoSi₂(111)", "rev-vdW-DF2": 0.36, "r²SCAN+rVV10": 0.3, "optB88-vdW": 0.44, "RPBE": 0.53}, {"member": "Mo(111)", "rev-vdW-DF2": 0.14, "r²SCAN+rVV10": -0.01, "optB88-vdW": 0.2, "RPBE": 0.36}, {"member": "hexagonal MoSi₂(10-11)", "rev-vdW-DF2": 0.16, "r²SCAN+rVV10": 0.12, "optB88-vdW": 0.2, "RPBE": 0.33}, {"member": "θ-CuAl₂(101)", "note": "CH3C(CH)N* moves an atom of the slab by 0.76 Å, so it doesn't simply lie on the face as that was cut.", "rev-vdW-DF2": 0.33, "r²SCAN+rVV10": 0.17, "optB88-vdW": 0.37, "RPBE": 0.55}], "agreement": {"margin": 0.05, "all methods but RPBE": {"on_each_member's_sign": {"agree": 3, "disagree": 1, "too_close_to_tell": 1}, "on_each_pair's_order": {"agree": 7, "disagree": 0, "too_close_to_tell": 3}}, "all methods": {"on_each_member's_sign": {"agree": 3, "disagree": 1, "too_close_to_tell": 1}, "on_each_pair's_order": {"agree": 6, "disagree": 0, "too_close_to_tell": 4}}, "r²SCAN+rVV10 against rev-vdW-DF2": {"on_each_member's_sign": {"agree": 3, "disagree": 0, "too_close_to_tell": 2}, "on_each_pair's_order": {"agree": 7, "disagree": 0, "too_close_to_tell": 3}, "mean_difference": -0.126, "mean_absolute_difference_as_percent_of_the_mean_size": 62.4, "mean_absolute_difference_in_changes_between_members_as_percent_of_their_mean_size": 52.9}, "optB88-vdW against rev-vdW-DF2": {"on_each_member's_sign": {"agree": 4, "disagree": 0, "too_close_to_tell": 1}, "on_each_pair's_order": {"agree": 8, "disagree": 0, "too_close_to_tell": 2}, "mean_difference": 0.066, "mean_absolute_difference_as_percent_of_the_mean_size": 32.7, "mean_absolute_difference_in_changes_between_members_as_percent_of_their_mean_size": 20.7}, "RPBE against rev-vdW-DF2": {"on_each_member's_sign": {"agree": 4, "disagree": 0, "too_close_to_tell": 1}, "on_each_pair's_order": {"agree": 7, "disagree": 0, "too_close_to_tell": 3}, "mean_difference": 0.21, "mean_absolute_difference_as_percent_of_the_mean_size": 104.0, "mean_absolute_difference_in_changes_between_members_as_percent_of_their_mean_size": 28.7}}}, {"quantity": "the barrier, as the rise from the reactants to the highest of them, the top and the products, in eV", "methods_and_checks": ["Plane-wave PAW DFT. rev-vdW-DF2 made the structures and vibrations, from starts that learned potentials proposed, and r²SCAN+rVV10, optB88-vdW and RPBE are single points on those structures. optB88-vdW is close kin to rev-vdW-DF2, so their agreement shows little, and RPBE has no dispersion, so it binds large fragments too weakly. A star marks what is adsorbed. Each fragment is alone in its cell on a clean face, where a film that grows is crowded and rough. Energies are electronic, with no zero-point energy unless they say so. Against 15 barriers of small molecules on Ru, Rh, Ir and NiAl, derived from measurements (three are those of functionals that match molecular beams, one of them RPBE), the mean absolute error was 0.41 eV (46% of the mean size) in rev-vdW-DF2, 0.50 (55%) in r²SCAN+rVV10, 0.35 (39%) in optB88-vdW and 0.16 (18%) in RPBE. On average rev-vdW-DF2 put the 7 from the gas 0.56 eV (77%) too low, the 5 splittings on the surface 0.29 eV (31%) too low and the 3 recombinations 0.28 eV (22%) too high. In rev-vdW-DF2, 29 differences between them of over 0.2 eV (0.87 on average) were 58% off, and 86% had the right sign. So rev-vdW-DF2 missed our pass mark (0.2 eV and 25%, with differences under 50% off and 85% right in sign). RPBE met it. Trends between faces are barely tested. No measured case had a halogen, a precursor or a large ligand, or was on Mo or a silicide."], "members": [{"member": "CoSi₂(110)", "rev-vdW-DF2": 0.98, "r²SCAN+rVV10": 1.01, "optB88-vdW": 1.01, "RPBE": 1.11}, {"member": "CoSi₂(111)", "rev-vdW-DF2": 1.16, "r²SCAN+rVV10": 1.18, "optB88-vdW": 1.23, "RPBE": 1.32}, {"member": "Mo(111)", "rev-vdW-DF2": 0.96, "r²SCAN+rVV10": 0.99, "optB88-vdW": 1.01, "RPBE": 1.06}, {"member": "hexagonal MoSi₂(10-11)", "rev-vdW-DF2": 0.97, "r²SCAN+rVV10": 1.09, "optB88-vdW": 0.97, "RPBE": 1.05}, {"member": "θ-CuAl₂(101)", "note": "CH3C(CH)N* moves an atom of the slab by 0.76 Å, so it doesn't simply lie on the face as that was cut. The top moves an atom of the slab by 0.79 Å, so it doesn't simply lie on the face as that was cut.", "rev-vdW-DF2": 1.27, "r²SCAN+rVV10": 1.33, "optB88-vdW": 1.32, "RPBE": 1.38}], "agreement": {"margin": 0.05, "all methods but RPBE": {"on_each_member's_sign": {"agree": 5, "disagree": 0}, "on_each_pair's_order": {"agree": 7, "disagree": 0, "too_close_to_tell": 3}}, "all methods": {"on_each_member's_sign": {"agree": 5, "disagree": 0}, "on_each_pair's_order": {"agree": 7, "disagree": 1, "too_close_to_tell": 2}}, "r²SCAN+rVV10 against rev-vdW-DF2": {"on_each_member's_sign": {"agree": 5, "disagree": 0}, "on_each_pair's_order": {"agree": 7, "disagree": 0, "too_close_to_tell": 3}, "mean_difference": 0.052, "mean_absolute_difference_as_percent_of_the_mean_size": 4.9, "mean_absolute_difference_in_changes_between_members_as_percent_of_their_mean_size": 28.4}, "optB88-vdW against rev-vdW-DF2": {"on_each_member's_sign": {"agree": 5, "disagree": 0}, "on_each_pair's_order": {"agree": 7, "disagree": 0, "too_close_to_tell": 3}, "mean_difference": 0.04, "mean_absolute_difference_as_percent_of_the_mean_size": 3.7, "mean_absolute_difference_in_changes_between_members_as_percent_of_their_mean_size": 19.8}, "RPBE against rev-vdW-DF2": {"on_each_member's_sign": {"agree": 5, "disagree": 0}, "on_each_pair's_order": {"agree": 7, "disagree": 0, "too_close_to_tell": 3}, "mean_difference": 0.116, "mean_absolute_difference_as_percent_of_the_mean_size": 10.9, "mean_absolute_difference_in_changes_between_members_as_percent_of_their_mean_size": 23.5}}}]}